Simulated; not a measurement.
{"formula": "La2MoO5", "space_group": "P4/m", "property": "magnetic ground state among collinear orders", "method": {"name": "r²SCAN+U (U = 2.7 eV on Mo)", "program": "dft", "known_error": "On oxides and halides with a U in our tests, it told rightly whether a magnet has a net moment or is an antiferromagnet in 158 of 184, missed measured ordered moments by 0.3 μB on average, and gave an order to 10 of 11 that really have none. Its competing phases and elements may have used one too. Put on one zero, their energies agreed within 0.13 meV per atom in nine of ten, but about one magnetic run in fifty ended in another state."}, "notes": ["The moments are spins alone, and a site's is that within a sphere whose radius is about 0.4 of its atom's shortest bond. That holds only a third to three quarters of a 4d or 5d ion's spin.", "A label such as Mo2 counts that element's sites, in the structure's order.", "The gap in r²SCAN+U may be too narrow, but a U on Mo or W can also open a gap in a crystal that is really a metal."], "caution": "Some of these results are doubtful; see the notes after them.", "structure": {"cell": {"a": 12.619, "c": 6.167}, "sites": [["La", "4j", 0.0925, 0.268, 0], ["La", "4j", 0.2255, 0.6159, 0], ["La", "4k", 0.1091, 0.7947, 0.5], ["La", "4k", 0.297, 0.3913, 0.5], ["Mo", "2g", 0, 0, 0.1844], ["Mo", "2h", 0.5, 0.5, 0.1939], ["Mo", "4i", 0, 0.5, 0.2646], ["O", "4j", 0.1003, 0.4634, 0], ["O", "4k", 0.1043, 0.4627, 0.5], ["O", "8l", 0.0432, 0.145, 0.2725], ["O", "8l", 0.0514, 0.6385, 0.2388], ["O", "8l", 0.2429, 0.2568, 0.2475], ["O", "8l", 0.3504, 0.5436, 0.2626]], "relaxed_in": "r²SCAN+U (U = 2.7 eV on Mo)", "starting_structure": "a calculated one from the Open Quantum Materials Database"}, "values": {"magnetic_order": "antiferromagnetic", "kind_of_order_is_decided_in_this_method": true, "net_moment_μB_per_formula_unit": 0.0, "site_moments_μB": {"Mo2": [0.83, -0.83], "Mo3": [0.5, -0.5], "O4": [0.04, -0.04]}, "list_of_orders": [{"order": "the ground state's order (spins opposed in all of the Mo2–Mo2 pairs at 2.39 Å, all of the Mo3–Mo3 pairs at 2.90 Å, none at 3.26 Å and half of the Mo2–Mo3 pairs at 6.32 Å)", "energy_meV_per_magnetic_atom": -259}, {"order": "spins opposed in all of the Mo2–Mo2 pairs at 2.39 Å, all of the Mo3–Mo3 pairs at 2.90 Å, all at 3.26 Å and all of the Mo2–Mo3 pairs at 6.32 Å", "energy_meV_per_magnetic_atom": -254}, {"order": "spins opposed in all of the Mo2–Mo2 pairs at 2.39 Å, all of the Mo3–Mo3 pairs at 2.90 Å, all at 3.26 Å and none of the Mo2–Mo3 pairs at 6.32 Å", "energy_meV_per_magnetic_atom": -254}, {"order": "parallel spins", "energy_meV_per_magnetic_atom": 0}]}, "ground_state": {"method": "r²SCAN+U", "program": "dft", "energy_above_hull_meV_per_atom": 49}, "notes_on_the_results": {"notes": ["By their coarse meshes of k-points, the list's energies can be several meV off.", "Spins are opposed in all of the Mo2–Mo2 pairs at 2.39 Å and in all of the Mo3–Mo3 pairs at 2.90 Å.", "This is the lowest state found from 21 collinear starts. The list's distances and energies, per magnetic atom, are from rougher runs with fewer k-points, on one structure close to the final one. With the two compared states relaxed and with the full k-points, this state lies 30 meV per magnetic atom below parallel spins. The list leaves out further states, from −195 up. The atoms that count as magnetic here are 3/4 of the Mo.", "The electrons with a U may settle in several states, and this is the lowest that a search found in this cell.", "A U works against bonds between atoms of Mo or W, and favours moments in their place: in our tests with r²SCAN, it removed the pairs of MoO₂'s measured structure, and took the real La₂Mo₂O₇ from 9 to 67 meV per atom above the hull. This crystal has such bonds, so its energy above the hull is probably too high. Here such atoms have moments and lie near enough to bond, so those moments, the structure and any gap may be false."]}}